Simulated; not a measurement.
{"formula": "PdPt6B3", "space_group": "P1", "property": "optical response and colour of a metal", "method": {"name": "r²SCAN", "program": "dft", "known_error": "In our tests on 21 metals, its reflectance near 633 nm missed the measured one by 4 percentage points in the median, but by 19 to 28 in copper, TiN and AuAl₂, and in an earlier test by 38 in VN."}, "notes": ["The spectrum is that of independent particles, without local fields or spin–orbit coupling. The free electrons' damping isn't calculated, but taken as 0.1 eV. The transitions between bands are smeared by 0.1 eV, and their lifetimes, which would smooth peaks and dips, are left out.", "A reflectance is a flat surface's at normal incidence, and the colour is that of its mirror reflection in daylight. They and ε are means over polarisations. The film is free-standing and has that mean ε, and the sunlight is AM1.5G. The sphere is far smaller than the wavelength, and a value for a range is a mean over photon energy.", "The lowest plasmon is taken as the first energy at which ε₁ rises through zero with an ε₂ under 2, or under 5 if that zero is sharp. The strongest peak of energy loss can lie far higher. Over 8 eV ε₁ often grazes zero, so the plasmon can be many eV wide, and another zero could have counted. Its energy hasn't been tested against measurement."], "structure": {"cell": {"a": 5.497, "b": 5.531, "c": 5.692, "alpha": 66.34, "beta": 86.89, "gamma": 60.75}, "sites": [["Pd", "1a", 0, 0, 0], ["Pt", "1a", 0.024, 0.4153, 0.2048], ["Pt", "1a", 0.3149, 0.8055, 0.6121], ["Pt", "1a", 0.5091, 0.9255, 0.1542], ["Pt", "1a", 0.5218, 0.426, 0.1308], ["Pt", "1a", 0.5647, 0.1758, 0.6311], ["Pt", "1a", 0.9276, 0.5751, 0.6302], ["B", "1a", 0.3083, 0.3874, 0.8684], ["B", "1a", 0.6541, 0.724, 0.8835], ["B", "1a", 0.9392, 0.1989, 0.5875]], "relaxed_in": "r²SCAN", "starting_structure": "a calculated one from the Alexandria database"}, "values": {"unscreened_plasma_energy_of_free_electrons_eV": 3.29, "least_unscreened_plasma_energy_over_polarisations_eV": 2.93, "polarisation_of_plasmon_and_onset": "in the direction in which the crystal conducts best", "lowest_plasmon_eV": 21.73, "interband_onset_eV": null, "reflectance_percent": {"450 nm": 52, "550 nm": 54, "633 nm": 56, "650 nm": 57}, "permittivity_at_633_nm": {"ε1": -1.1, "ε2": 22}, "interband_ε2": {"0.5 eV": 99, "0.75 eV": 62, "1 eV": 42, "1.25 eV": 33, "1.5 eV": 28, "2 eV": 22, "3 eV": 15, "5 eV": 8.2}, "plasmonic_quality_−ε1/ε2_at_633_nm": 0.05, "colour_CIELAB": {"L*": 78, "a*": 2, "b*": 2, "C*": 3}, "sunlight_absorbed_by_an_opaque_piece_percent": 40, "daylight_through_a_10_nm_film_percent": 23, "width_of_hyperbolic_range_eV": 0.0, "absorption_of_a_small_sphere_in_water_um2_per_um3": {"400 to 700 nm": 14, "700 to 1350 nm": 4.7}, "mean_interband_ε2_from_800_to_2500_nm": 49}, "ground_state": {"method": "r²SCAN", "program": "dft", "energy_above_hull_meV_per_atom": 67, "magnetic_order": "none"}, "notes_on_the_results": {"notes": ["The free electrons' plasma energy is 3.29 eV (3.6 at 23° from c, 3.3 at 56° from a and 2.9 at 20° from b). The plasmon is given for light polarised in the direction in which the crystal conducts best. That polarisation's ε₁ first rises through zero at 1.15 eV, but with an ε₂ of 30 that is too damped to count as a plasmon. The lowest zero that is sharp, or has little loss, is the plasmon at 21.73 eV.", "For light polarised in the direction in which the crystal conducts best, the ε₂ of the transitions between bands is already over 1 at 0.3 eV, the lowest energy that is looked at, so no onset is given. A clear window, in which it stays under 1 just above the plasmon, is looked for only where the plasmon lies under 5 eV.", "At 633 nm, by axis, ε is −4.6 + 22i at 15° from b, −1.7 + 22i at 16° from a and 3.1 + 23i nearly perpendicular to the ab plane. Depending on the polarisation, the reflectance runs from 54 to 59%, a contrast of 5 points.", "The absorption of a small sphere of it in water has no strong, clear peak between 0.5 and 5 eV, but rises to 56 μm² per μm³ by 5 eV. The sphere's plasmon needs ε₁ near −3.5 and a small ε₂.", "From 4.90 eV to 7.19 eV, ε₁ is negative for one polarisation and positive for another, and that is the widest of several such stretches. But to count as hyperbolic it has to be larger in size than ε₂ in both, and no such range is 0.05 eV wide. Within that stretch it comes nearest at 5.52 eV, where ε is −0.49 + 8.2i perpendicular to the ab plane and 0.50 + 7.6i nearly perpendicular to the bc plane."]}, "run_times": {"this_property": ["r²SCAN single point with independent-particle optics (10 atoms, 448 k-points, 147 bands, k·p interpolation between the k-points): 1.8 min on 16 vCPUs (AMD EPYC)."]}}